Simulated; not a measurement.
{"formula": "Ge7Si9", "space_group": "Pm", "property": "Seebeck coefficient against doping and temperature", "of": {"carriers": "holes"}, "method": {"name": "Boltzmann equation at a constant relaxation time, on HSE06's bands with spin–orbit coupling, as our own script fitted them to its levels and r²SCAN's", "program": "The DFT code and BoltzTraP2 26.3.1", "known_error": "In our tests on 16 doped crystals with gaps under 1 eV in r²SCAN, it missed 66 measured coefficients by 20 μV/K in the median, and nine in ten by under 70. Our checks add no k-points between the lines that a note describes, so a value can occasionally be off by several times what they show, above all where many bands cross near an edge, as in a supercell."}, "notes": ["Each mass is that of one parabolic band with as many holes and the same conductivity or Seebeck coefficient. Those are of the holes alone, and count the undoped crystal's own among them.", "The values without an axis are for grains of all orientations side by side. In so low a symmetry the axes are the conductivity's principal ones, which are found anew at each doping and temperature.", "While one sign of carrier conducts, the coefficient depends on how the relaxation time changes with energy, and not on its length. The second set of values has scattering in proportion to the density of states, which in doped crystals missed measurements by more, nearly always falling short, and sometimes had the wrong sign.", "Doping only moves the Fermi level in the static crystal's bands, which is crude at 10²¹ per cm³. Phonon drag and polarons are left out, and whether the crystal can be so doped or so heated isn't calculated."], "caution": "Some of these results are doubtful; see the notes after them.", "structure": {"cell": {"a": 11.069, "b": 3.915, "c": 15.656, "beta": 90}, "sites": [["Ge", "1a", 0, 0, 0], ["Ge", "1a", 0.0033, 0, 0.4967], ["Ge", "1a", 0.0076, 0, 0.2487], ["Ge", "1a", 0.1261, 0, 0.6267], ["Ge", "1a", 0.1308, 0, 0.8733], ["Ge", "1a", 0.4998, 0, 0.4986], ["Ge", "1a", 0.6266, 0, 0.6267], ["Ge", "1a", 0.6306, 0, 0.3724], ["Ge", "1b", 0.253, 0.5, 0.1226], ["Ge", "1b", 0.2568, 0.5, 0.6262], ["Ge", "1b", 0.3813, 0.5, 0.2502], ["Ge", "1b", 0.3837, 0.5, 0.9964], ["Ge", "1b", 0.7574, 0.5, 0.625], ["Ge", "1b", 0.8768, 0.5, 0.2483], ["Si", "1a", 0.1286, 0, 0.1228], ["Si", "1a", 0.1329, 0, 0.3737], ["Si", "1a", 0.5038, 0, 0.7532], ["Si", "1a", 0.5066, 0, 0.2467], ["Si", "1a", 0.5094, 0, 0.9981], ["Si", "1a", 0.6292, 0, 0.123], ["Si", "1a", 0.6314, 0, 0.8745], ["Si", "1a", 1.0005, 0, 0.7511], ["Si", "1b", 0.2536, 0.5, 0.3751], ["Si", "1b", 0.2565, 0.5, 0.8725], ["Si", "1b", 0.3753, 0.5, 0.4983], ["Si", "1b", 0.3824, 0.5, 0.7516], ["Si", "1b", 0.751, 0.5, 0.1225], ["Si", "1b", 0.7534, 0.5, 0.874], ["Si", "1b", 0.7551, 0.5, 0.3749], ["Si", "1b", 0.8739, 0.5, 0.9989], ["Si", "1b", 0.8781, 0.5, 0.4972], ["Si", "1b", 0.8799, 0.5, 0.7521]], "relaxed_in": "r²SCAN", "starting_structure": "a calculated one from the Open Quantum Materials Database"}, "values": {"net_doping_per_cm3": [1e+18, 1e+19, 1e+20, 1e+21], "seebeck_coefficient_microvolt_per_K": {"300 K": [420, 238, 98, 29], "600 K": [543, 348, 175, 57], "900 K": [555, 413, 227, 80]}, "seebeck_coefficient_with_scattering_by_density_of_states_microvolt_per_K": {"300 K": [312, 146, 51, 15], "600 K": [446, 256, 106, 31], "900 K": [488, 326, 153, 44]}, "seebeck_coefficient_by_axis_microvolt_per_K": {"best conducting": {"300 K": [403, 222, 86, 29], "600 K": [526, 332, 164, 58], "900 K": [554, 402, 221, 82]}, "second": {"300 K": [429, 245, 101, 21], "600 K": [549, 353, 177, 47], "900 K": [552, 413, 225, 70]}, "third": {"300 K": [460, 273, 116, 36], "600 K": [571, 374, 189, 66], "900 K": [561, 431, 240, 88]}}, "conductivity_over_relaxation_time_1e18_per_ohm_m_s": {"300 K": [0.089, 0.87, 8.0, 66], "600 K": [0.081, 0.81, 7.8, 66], "900 K": [0.083, 0.77, 7.5, 65]}, "conductivity_over_relaxation_time_by_axis_1e18_per_ohm_m_s": {"best conducting": {"300 K": [0.14, 1.3, 10, 81], "600 K": [0.11, 1.1, 9.8, 80], "900 K": [0.1, 0.98, 9.2, 78]}, "second": {"300 K": [0.081, 0.81, 7.9, 62], "600 K": [0.079, 0.78, 7.7, 61], "900 K": [0.081, 0.75, 7.4, 59]}, "third": {"300 K": [0.045, 0.47, 5.8, 57], "600 K": [0.054, 0.55, 5.9, 57], "900 K": [0.062, 0.57, 5.8, 56]}}, "undoped_seebeck_coefficient_microvolt_per_K": {"600 K": -34, "900 K": -13}, "undoped_seebeck_coefficient_with_scattering_by_density_of_states_microvolt_per_K": {"600 K": 198, "900 K": 133}, "undoped_seebeck_coefficient_by_axis_microvolt_per_K": {"best conducting": {"600 K": 120, "900 K": 63}, "second": {"600 K": -105, "900 K": -37}, "third": {"600 K": -172, "900 K": -90}}, "undoped_conductivity_over_relaxation_time_1e18_per_ohm_m_s": {"600 K": 0.00068, "900 K": 0.03}, "undoped_conductivity_over_relaxation_time_by_axis_1e18_per_ohm_m_s": {"best conducting": {"600 K": 0.0008, "900 K": 0.034}, "second": {"600 K": 0.00071, "900 K": 0.03}, "third": {"600 K": 0.00053, "900 K": 0.025}}, "undoped_carriers_of_each_sign_per_cm3": {"600 K": 4100000000000000.0, "900 K": 1.9e+17}, "fermi_level_below_the_valence_band_top_eV": {"300 K": [-0.05, 0.02, 0.13, 0.42], "600 K": [-0.17, -0.05, 0.1, 0.41], "900 K": [-0.32, -0.14, 0.06, 0.4]}, "conductivity_mass_in_electron_masses": {"300 K": [0.32, 0.33, 0.35, 0.42], "600 K": [0.35, 0.35, 0.36, 0.43], "900 K": [0.37, 0.37, 0.38, 0.44]}, "seebeck_mass_in_electron_masses": {"300 K": [0.57, 0.62, 0.76, 0.96], "600 K": [0.74, 0.75, 0.83, 0.96], "900 K": [0.82, 0.83, 0.87, 0.93]}, "highest_power_factor_over_relaxation_time_1e10_W_per_m_K2_s": {"300 K": 8.7, "600 K": 27, "900 K": 49}, "doping_at_that_power_factor_per_cm3": {"300 K": 3e+20, "600 K": 3e+20, "900 K": 4e+20}, "seebeck_coefficient_at_that_power_factor_microvolt_per_K": {"300 K": 65, "600 K": 112, "900 K": 132}, "with_a_coefficient_of_at_least_100_microvolt_per_K": {"highest_power_factor_over_relaxation_time_1e10_W_per_m_K2_s": {"300 K": 7.7}, "doping_at_that_power_factor_per_cm3": {"300 K": 1e+20}, "seebeck_coefficient_at_that_power_factor_microvolt_per_K": {"300 K": 100}}, "gap_of_these_bands_eV": 0.95}, "ground_state": {"method": "r²SCAN", "program": "dft", "energy_above_hull_meV_per_atom": 9, "magnetic_order": "none"}, "notes_on_the_results": {"notes": ["The bands are r²SCAN's, corrected by a fit to HSE06's own levels at 46 k-points. Near the edges the fit misses a point that is left out of it by about 4 meV, on average.", "The bands have a gap of 0.95 eV, against a gap of 0.62 eV in r²SCAN with spin–orbit coupling. HSE06 was made self-consistent on a thin k-mesh, which can widen a narrow gap by about 0.05 eV.", "The sums count the calculated bands' states within 1.2 eV of the band edges, with BoltzTraP2's limit on the Fermi function's argument (fd._FD_XMAX) set to 60. For the second set, our script finds the mean squared velocity at each energy in bins of 0.005 meV, on up to eight randomly shifted k-meshes.", "BoltzTraP2 interpolated the bands from 1,518 k-points that symmetry leaves distinct, and misses further points near the edges by about 2 meV. The crystal's lattice planes lie up to 15.7 Å apart, so each k-point near a band edge was put on a line of 16 across the zone, at right angles to those planes. As a check, the sums were repeated with lines of half as many, and with a Fourier series that is smoother from one line to the next, each time with other random shifts. That changes the given tables of Seebeck coefficients and conductivities by 4% or less, with a coefficient's size taken as at least 86 μV/K and at most 500.", "The undoped crystal's own electrons and holes change the coefficient by 10 μV/K or more up to 10¹⁸ per cm³ at 900 K, and the second set's often at heavier doping and lower temperature too. Those values hang on the gap, and on giving electrons and holes the same relaxation time.", "The undoped values hang on the gap, and the coefficient above all on the assumption that electrons and holes have the same relaxation time. At 600 and 900 K the two sets disagree even in its sign, so the bands alone don't settle it. At 600 K they hold only for a perfect crystal, since a real one's defects can outnumber so few carriers. At 300 K so few carriers cross the gap that they aren't given.", "The highest power factor is sought among the dopings of 10¹⁷ to 10²¹ per cm³ that give the coefficient the carriers' own sign, and leave the Fermi level within 0.5 eV of the gap. At 300 K its coefficient is under 100 μV/K in size, so the carriers' own conduction of heat would leave a poor thermoelectric.", "The remaining notes are on the crystal's structure and ground state.", "At its size, the gap in r²SCAN is typically 20 to 40% too narrow, by our tests, and can be under half the real one."]}, "run_times": {"this_property": ["r²SCAN+SOC single point with band energies, 14 runs (32 atoms, 36 k-points): from 40 s (bands at 5 k-points) to 2.5 min (bands at 52 k-points) on 16 vCPUs, summing to 26 min.", "Gaussian-process model of a hybrid's correction to the bands, 4 runs: 2 to 6 s each on 4 vCPUs (Intel Xeon), summing to 18 s.", "HSE06+SOC single point with band energies, 7 runs (32 atoms, 6 k-points, bands at 6 k-points, light settings): 3.0 to 5.8 min each on 32 vCPUs, summing to 29 min.", "r²SCAN+SOC single point with band energies, 19 runs (32 atoms, 36 k-points): from 2.4 min to 9.3 min (both of those: bands at 55 k-points) on 16 vCPUs (Intel Xeon), summing to 91 min.", "BoltzTraP2, band interpolation and Boltzmann transport, 3 runs (32 atoms, 44 bands): from 40 s to 63 s (both of those: 1,518 irreducible k-points) on 4 vCPUs (AMD EPYC), summing to 2.6 min.", "Together these used 47 vCPU-hours."]}}